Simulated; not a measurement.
{"formula": "Mg4Cu2Ga5", "space_group": "P2/m", "property": "relaxed structure and formation energy", "method": {"name": "r²SCAN", "program": "dft", "known_error": "On alloys and other crystals with few anions or none in our tests, it missed measured formation enthalpies by 0.05 eV per atom and volumes by 1.5% on average. Its competing phases and elements may have used any of our builds. Put on one zero, their energies agreed within 0.13 meV per atom in nine of ten, but about one magnetic run in fifty ended in another state."}, "notes": ["A learned potential took the relaxation's first steps, and DFT finished it. No distortion of lower symmetry was looked for, except any that an order of spins or orbitals brings, so the crystal may be unstable against one.", "The hull is built from a list of measured and predicted phases of these elements, in the same method. Most of those were relaxed by a learned potential and then loosely by DFT, which in a few left the potential's cell as it was.", "In our tests the cohesive energies of 22 transition metals missed by 0.4 eV per atom on average, and a compound carries its elements' errors in proportion.", "The states at the Fermi level are averaged over about 0.1 eV.", "A label such as Mg1 counts that element's sites, in the structure's order.", "The formation energy is relative to hcp Mg, fcc Cu and α-Ga.", "Our list of phases has no other structure of this formula, so none was compared."], "values": {"formation_energy_eV_per_atom": -0.121, "energy_above_hull_meV_per_atom": 74, "cohesive_energy_eV_per_atom": 2.74, "band_gap_eV": 0.0, "states_at_fermi_level_per_eV_per_atom": 0.29, "unenhanced_sommerfeld_coefficient_mJ_per_K2_per_mol_of_atoms": 0.68, "density_g_per_cm3": 5.1, "volume_Å3_per_atom": 16.97, "magnetic_order": "none", "dimensions_of_bonding": 3, "is_polar": false, "nearest_neighbours_Å": {"Cu–Cu": 2.5, "Cu–Ga": 2.51, "Ga–Ga": 2.67, "Mg–Cu": 2.72}, "neighbours": {"Mg1": "4 Cu (2 at 2.72 and 2 at 2.73 Å), 6 Ga (2 at 2.90, 2 at 2.94 and 2 at 2.97 Å) and 3 Mg (2 at 3.12 and 1 at 3.28 Å)", "Mg2": "2 Cu at 2.74 Å, 8 Ga at 2.86 to 2.99 Å and 3 Mg (2 at 3.12 and 1 at 3.20 Å)", "Cu": "3 Cu (1 at 2.50 and 2 at 3.12 Å), 2 Ga at 2.51 and 2.52 Å and 6 Mg (2 at 2.72, 2 at 2.73 and 2 at 2.74 Å)", "Ga1": "6 Ga (2 at 2.67, 2 at 2.68 and 2 at 3.12 Å) and 4 Mg at 2.86 Å", "Ga2": "1 Cu at 2.52 Å, 4 Ga (1 at 2.68, 1 at 2.72 and 2 at 3.12 Å) and 6 Mg (2 at 2.90, 2 at 2.95 and 2 at 2.97 Å)", "Ga3": "1 Cu at 2.51 Å, 4 Ga (1 at 2.67, 1 at 2.72 and 2 at 3.12 Å) and 6 Mg (2 at 2.87, 2 at 2.94 and 2 at 2.99 Å)"}, "lowest_mixture_of_other_formulas": [{"formula": "MgCuGa", "space_group": "Cmcm", "share_of_atoms": 0.545, "formation_energy_eV_per_atom": -0.224, "structure_is_from": "our own calculations"}, {"formula": "MgGa2", "space_group": "P6_3/mmc", "share_of_atoms": 0.273, "formation_energy_eV_per_atom": -0.149, "structure_is_from": "the Materials Project"}, {"formula": "MgGa", "space_group": "Cmcm", "share_of_atoms": 0.182, "formation_energy_eV_per_atom": -0.173, "structure_is_by_analogy": true}], "energy_above_that_mixture_meV_per_atom": 74}, "structure": {"cell": {"a": 6.733, "b": 3.123, "c": 8.905, "beta": 94.5}, "sites": [["Mg", "2m", 0.2388, 0, 0.5522], ["Mg", "2m", 0.3324, 0, 0.1179], ["Cu", "2n", 0.4382, 0.5, 0.3637], ["Ga", "1b", 0, 0.5, 0], ["Ga", "2n", 0.0667, 0.5, 0.3002], ["Ga", "2n", 0.3113, 0.5, 0.8314]], "relaxed_in": "r²SCAN", "before_relaxation": {"source": "a calculated one from the Alexandria database", "space_group": "P2/m", "cell": {"a": 6.848, "b": 3.174, "c": 8.969, "beta": 94.74}, "sites": [["Mg", "2m", 0.2435, 0, 0.554], ["Mg", "2m", 0.3298, 0, 0.1188], ["Cu", "2n", 0.4367, 0.5, 0.3631], ["Ga", "1b", 0, 0.5, 0], ["Ga", "2n", 0.0636, 0.5, 0.3038], ["Ga", "2n", 0.3154, 0.5, 0.835]]}}, "notes_on_the_results": {"notes": ["No moments survive from a start with parallel spins."]}, "run_times": {"relaxation_and_ground_state": ["The learned potential PET-MAD, first guess at the structure, which DFT may not use (11 atoms): 9 s on 4 vCPUs (AMD EPYC).", "r²SCAN single point, 2 runs (11 atoms): 11 s (48 k-points, spin-polarised) and 13 s (168 k-points, light settings) on 4 vCPUs (AMD EPYC).", "r²SCAN single point, 2 runs (11 atoms): 8 s (168 k-points, spin-polarised, light settings) and 11 s (480 k-points) on 16 vCPUs (AMD EPYC).", "r²SCAN relaxation, 2 runs (11 atoms): 17 s (192 k-points, 6 steps) and 23 s (480 k-points, 5 steps) on 16 vCPUs (AMD EPYC).", "r²SCAN single point with band energies (11 atoms, 264 k-points, bands at 339 k-points): 13 s on 16 vCPUs (AMD EPYC).", "Together these used 21 vCPU-minutes."]}}